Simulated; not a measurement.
{"formula": "Fe2IrPd", "space_group": "P4/mmm", "property": "magnetic moments under pressure", "method": {"name": "r²SCAN, from cells of slightly less and more volume with the shape and atoms relaxed, at 0 K", "program": "dft", "known_error": "In our tests of r²SCAN on three strongly magnetic metals, the net moment's fall with pressure was within 12% of the measured one in two of them, but three times too small in YFe₂, and in 29 crystals whose d ln m/d ln V was 1 or more, another meta-GGA found no magnetic order in half, and typically differed by a factor of two in the rest."}, "notes": ["The values leave out spin–orbit coupling.", "The remaining notes are on the crystal's structure and ground state.", "r²SCAN puts the magnetic metals Cr, Fe and Co too low in energy beside many of their compounds, so one that has been made can seem unstable, most of all where that element is among its competing phases.", "r²SCAN can give a metal moments that are too large, or that the real one lacks, and can choose the wrong order."], "structure": {"cell": {"a": 2.793, "c": 6.956}, "sites": [["Fe", "2g", 0, 0, 0.2414], ["Ir", "1c", 0.5, 0.5, 0], ["Pd", "1d", 0.5, 0.5, 0.5]], "relaxed_in": "r²SCAN", "starting_structure": "a calculated one from the Alexandria database"}, "values": {"log_moment_slope_with_log_volume": 0.49, "hydrostatic_bulk_modulus_GPa": 206}, "ground_state": {"method": "r²SCAN", "program": "dft", "energy_above_hull_meV_per_atom": 13, "magnetic_order": "antiferromagnetic"}, "notes_on_the_results": {"notes": ["With 2% less and more volume (steps of 0.02 in ln V), and the shape and atoms relaxed, in the same magnetic order, the pressure changes by +4.31 and −3.91 GPa, which is a bulk modulus of 206 GPa. Each 1% of volume changes a by 0.36% and c by 0.27%.", "The integral of the spin density's size, which is 1.77 μB per atom, changes by −1.01% when squeezed and by +0.96% when stretched, so d ln m/d ln V is 0.49."]}, "run_times": {"this_property": ["r²SCAN relaxation in a fixed cell, 7 runs (8 atoms, 810 k-points, spin-polarised): from 8 s (1 step) to 26 s (3 steps) on 16 vCPUs, summing to 2.0 min."]}}